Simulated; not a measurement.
{"formula": "K3TaF8", "space_group": "P6_3mc", "property": "relaxed structure and formation energy", "method": {"name": "r²SCAN", "program": "dft", "known_error": "On oxides and halides in our tests, it missed measured formation enthalpies by 0.07 eV per atom and volumes by 1% on average. Its competing phases and elements may have used one too. Put on one zero, their energies agreed within 0.13 meV per atom in nine of ten, but about one magnetic run in fifty ended in another state."}, "notes": ["A learned potential took the relaxation's first steps, and DFT finished it. No distortion of lower symmetry was looked for, except any that an order of spins or orbitals brings, so the crystal may be unstable against one.", "The values with spin–orbit coupling rest on a further run, with no atom moved. All the others leave it out.", "The hull is built from a list of measured and predicted phases of these elements, in the same method. Most of those were relaxed by a learned potential and then loosely by DFT, which in a few left the potential's cell as it was.", "In our tests the cohesive energies of 22 transition metals missed by 0.4 eV per atom on average, and a compound carries its elements' errors in proportion.", "A label such as F1 counts that element's sites, in the structure's order.", "The formation energy is relative to bcc K, bcc Ta and F₂ molecules.", "The gap of a halide in r²SCAN is typically 25 to 35% too narrow, by our tests."], "caution": "Some of these results are doubtful; see the notes after them.", "values": {"formation_energy_eV_per_atom": -3.392, "energy_above_hull_meV_per_atom": 0, "cohesive_energy_eV_per_atom": 4.85, "band_gap_eV": 4.4, "gap_is_direct": true, "least_direct_gap_eV": 4.4, "density_g_per_cm3": 4.09, "volume_Å3_per_atom": 15.25, "magnetic_order": "none", "formation_energy_with_spin_orbit_eV_per_atom": -3.391, "band_gap_with_spin_orbit_eV": 4.33, "least_direct_gap_with_spin_orbit_eV": 4.33, "dimensions_of_bonding": 3, "is_polar": true, "nearest_neighbours_Å": {"Ta–F": 1.95, "K–F": 2.63}, "neighbours": {"K": "10 F (8 at 2.63 to 2.86 and 2 at 3.25 Å) [1 more F at 3.64 Å]", "Ta": "7 F (3 at 1.95, 1 at 1.96 and 3 at 1.97 Å)", "F1": "6 K (3 at 2.67 and 3 at 2.72 Å)", "F2": "1 Ta at 1.96 Å and 3 K at 2.82 Å", "F3": "1 Ta at 1.95 Å and 3 K (2 at 2.63 and 1 at 2.74 Å)", "F4": "1 Ta at 1.97 Å and 4 K (2 at 2.86 and 2 at 3.25 Å)"}, "shortest_distances_of_other_pairs_Å": {"K–K": 3.81}, "lowest_mixture_of_other_formulas": [{"formula": "K2TaF7", "space_group": "P2_1/c", "share_of_atoms": 0.833, "formation_energy_eV_per_atom": -3.473, "structure_is_from": "the Materials Project"}, {"formula": "KF", "space_group": "Fm-3m", "share_of_atoms": 0.167, "formation_energy_eV_per_atom": -2.929, "structure_is_from": "the Materials Project"}], "energy_above_that_mixture_meV_per_atom": -10}, "measured": ["Measured at 298 K: a = 8.253 Å and c = 6.320 Å (Smrčok et al., Acta Crystallographica C, 2010; COD 2017527). The relaxed volume is 1.9% smaller. In the measured cell, the relaxed fractional coordinates put every atom within 0.02 Å of its measured place.", "Measured: volume 15.53 Å³/atom (298 K, diffraction)."], "structure": {"cell": {"a": 8.227, "c": 6.242}, "sites": [["K", "6c", 0.1542, 0.8458, 0], ["Ta", "2b", "1/3", "2/3", 0.4953], ["F", "2a", 0, 0, 0.258], ["F", "2b", "1/3", "2/3", 0.8099], ["F", "6c", 0.2008, 0.7992, 0.5733], ["F", "6c", 0.438, 0.562, 0.2889]], "relaxed_in": "r²SCAN", "before_relaxation": {"source": "a measured one from the Crystallography Open Database", "space_group": "P6_3mc", "cell": {"a": 8.253, "c": 6.32}, "sites": [["K", "6c", 0.1547, 0.8453, 0], ["Ta", "2b", "1/3", "2/3", 0.4976], ["F", "2a", 0, 0, 0.2591], ["F", "2b", "1/3", "2/3", 0.8116], ["F", "6c", 0.2003, 0.7997, 0.5754], ["F", "6c", 0.439, 0.561, 0.2913]]}}, "notes_on_the_results": {"notes": ["Another structure of this formula, one built by analogy with a form of Na₃TaF₈, in space group C2/c, lies 4 meV per atom above the crystal, which counts as a tie, and its volume is about 5% larger.", "The relaxed crystal is itself among the listed phases, one from the Materials Project, and the Materials Project or the COD lists a sample in its space group.", "No moments survive from a start with parallel spins.", "The band gap is direct, at Γ."]}, "run_times": {"relaxation_and_ground_state": ["r²SCAN single point, 3 runs (24 atoms): from 18 s (36 k-points) to 31 s (36 k-points, spin-polarised) on 4 vCPUs (AMD EPYC), summing to 78 s.", "r²SCAN relaxation (24 atoms, 36 k-points, 5 steps): 27 s on 4 vCPUs (AMD EPYC).", "r²SCAN single point with band energies (24 atoms, 36 k-points, bands at 45 k-points): 17 s on 16 vCPUs (AMD EPYC).", "r²SCAN single point with band energies (24 atoms, 36 k-points, bands at 9 k-points): 22 s on 4 vCPUs (AMD EPYC).", "r²SCAN+SOC single point with band energies (24 atoms, 36 k-points, bands at 11 k-points): 34 s on 16 vCPUs (AMD EPYC).", "Together these used 22 vCPU-minutes."]}}